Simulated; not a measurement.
{"property": "formation energy and charge levels of a defect in a 2D semiconductor or insulator", "host": "monolayer ZrNCl (β)", "formula": "ZrNCl", "defect": "N on a site of Zr", "symbol": "N_Zr", "series": ["Atoms on a site of Zr, in monolayer ZrNCl, with what is put in changing", "Monolayers with N on the site of a cation, with the host changing"], "method": "Plane-wave PAW DFT in our DFT code, on a free-standing monolayer that repeats only in its plane, with no symmetry and no vibrations. r²SCAN+rVV10 made 90 rough relaxations in a cell of 72 sites at one k-point, from different sites, remade bonds, random moves and net spins, and from the lowest neutral shapes among 120 relaxations in the learned potential PET-MAD and in another. r²SCAN+rVV10 relaxed the lowest few at each charge in the main cell of 162 sites at Γ, and HSE06, which has no dispersion here, relaxed the lowest few of those, and each charge's shape at the next. r²SCAN+rVV10 also tried HSE06's lowest. rev-vdW-DF2 relaxed only r²SCAN+rVV10's lowest, or failing that HSE06's. Each of these three functionals has its own lattice, which is held. Forces were brought under 0.025 eV/Å. The charges from −2 to +2 were tried. The screened hybrid is a single point on HSE06's structure. It is r²SCAN with a share of exact exchange that follows the sheet's calculated screening, from 16% at short range to 100% at long range. Spin–orbit coupling is only in the values that name it, which are single points with any moment along the normal. Each listed charge's lowest state in the main cell was tested by our DFT code's search for lower electronic states. A charged cell is corrected to a lone defect by our own form of the dielectric-slab correction (after Komsa and others, Phys. Rev. X 4, 031044), with r²SCAN+rVV10's static polarisabilities and the far atoms' potentials.", "lab_check_and_known_error": "This kind missed its lab check for levels, sites and ionisation energies, and passed it for the type of doping. The levels were measured by tunnelling in Mo and W dichalcogenides on substrates, while these sheets are free, and are themselves uncertain by 0.1 to 0.35 eV. With spin–orbit shifts added, HSE06's one-electron levels missed 21 measured depths by 0.30 eV on average (14% of the gap, against a mark of 10%), mostly by being shallower, and ordered 87% of clearly different pairs rightly. Its charge transition levels missed 12 by 0.29 eV (15%), the screened hybrid's by 0.27 (14%), and both ordered only 55% rightly. HSE06 had the measured type of doping in 24 of 26 cases, and the site, shape or spin in 10 of 14, some of them measured on thicker crystals, and two hosts' ionisation energies missed by 3% on average. Before doubtful measurements were set aside those were 25 of 29, 10 of 15 and, for three hosts, 6%. No formation energy was checked against a measurement. In r²SCAN+rVV10, and mostly in Mo and W dichalcogenides, a cell about twice as large moved formation energies and levels by 0.02 eV on average (under 1% of the mean energy or gap), though a shallow carrier's can move by 0.2. In that functional VASP repeated 49 formation energies to 0.02 eV on average (0.7% of their mean size), and 99 levels to under 0.01 eV (0.3% of the gap). In 59 cases from across this kind, a search with three times the starts found an HSE06 state that was over 0.1 eV lower (4% of a typical gap) at 10 of 195 charges, by up to 0.85 eV, though at none in a Mo or W dichalcogenide.", "definitions": "A defect counts as named while its guests stay near their sites and no other atom leaves its own by most of a bond. Other defects of the same atoms, such as swaps, weren't searched in full. Charge transition levels are thermodynamic, between the lowest shapes and spins found at each charge, and include the weakly screened energy of charging a sheet in vacuum. Of the band gaps, only the screened hybrid's and G₀W₀'s have that energy too, so a level just beyond another method's edge (a negative depth) can be inside a free sheet's gap. The screened hybrid's depths can be a few tenths of an eV too large, as its gap is mostly wider than G₀W₀'s and lacks spin–orbit coupling. A substrate or a dielectric would narrow the gap, and make donors and acceptors shallower. A carrier spreads over the cell if its mean weight on the outer half of the atoms is over 60% of that on all. A charge that is only such a carrier isn't counted, and a method that doesn't hold a charge has no value for its levels. A defect that is positive at mid-gap acts as a donor, and one that is negative as an acceptor, while a neutral one may still be a deep trap. There two charges are given where a level lies within 0.1 eV, and a neutral defect's spread carrier counts as given up. The screening length is 2π times the in-plane polarisability. One-electron levels are Kohn–Sham eigenvalues above that method's valence band, aligned by the far atoms with no charge correction. They're among the ten bands on either side of the last filled one, less those that spread over the cell. Without spin or spin–orbit coupling each holds two electrons. HSE06's solid reservoirs have r²SCAN+rVV10's cells, which are scaled to its own minimum unless they hold layers, chains or molecules. In a limit that is rich in one of the host's elements, the monolayer sets the other's, and no further compound is considered. A method in which the monolayer is unstable against its elements has no such limits. Heights count from the bent sheet, and nearest atoms are in Å from the defect's middle, with z along the normal. Moments are Hirshfeld's. A small v is a vacancy.", "notes": ["N_Zr(+2) is counted, in r²SCAN+rVV10 and the runs that start from it, with another shape. There: One N lies 0.13 Å inwards and 0.84 Å sideways from a site of Zr, with 2 N at 1.17 Å. From it, that site's other neighbours are 2 N at 2.54 and 3.05 Å and 3 Cl at 2.80 and 3.37 (×2) Å. Of the host's atoms, these have drawn apart: N–Zr from 2.13 to 2.61 Å (×2) and N–Zr from 2.17 to 2.79 Å (×2).", "In the screened hybrid the charge +2 isn't listed as stable, since it's the lowest only at Fermi levels where the perfect sheet itself traps carriers, or within 0.05 eV of those."], "host_values": {"lattice_constants_Å": {"HSE06": [3.604], "r²SCAN+rVV10": [3.604], "rev-vdW-DF2": [3.609]}, "bonds_in_HSE06_Å": {"Zr–N": [2.13, 2.15], "Zr–Cl": [2.75]}, "band_gap_eV": {"HSE06": 2.89, "screened hybrid": 3.88, "r²SCAN+rVV10": 2.19, "rev-vdW-DF2": 1.91, "r²SCAN+rVV10 with spin–orbit coupling": 2.19, "G₀W₀ from r²SCAN, on HSE06's structure": 3.54}, "valence_band_from_the_vacuum_eV": {"HSE06": -7.43, "screened hybrid": -7.97, "r²SCAN+rVV10": -6.95, "rev-vdW-DF2": -6.88, "r²SCAN+rVV10 with spin–orbit coupling": -6.95}, "static_screening_length_in_r²SCAN+rVV10_Å": 63.2, "carriers_trapped_by_the_perfect_sheet": {"about": "In the same cells and methods, the sheet with no defect was searched for a pair of holes or of electrons that traps itself, from joined atoms and broken bonds, and in HSE06 for a single carrier, from a few distortions. A positive depth means that they are lower trapped than in the band, and a negative one that the state is metastable. No barrier to trapping was calculated, and none of this was checked against a measurement.", "states": [{"carriers": "two holes", "structure_in_HSE06": "Of the host's atoms, these have drawn together: N–N from 2.69 to 1.55 Å.", "transition": "(+2/0)", "above_the_valence_band_eV": {"HSE06": -0.13, "screened hybrid": 0.3, "r²SCAN+rVV10": -0.67}}]}, "formation_energy_eV_per_formula_unit": {"HSE06": -5.98, "r²SCAN+rVV10": -6.49, "rev-vdW-DF2": -5.94}}, "formation_energy_when_neutral_eV": {"from N₂ gas and hcp Zr": {"HSE06": 10.93, "r²SCAN+rVV10": 10.93, "rev-vdW-DF2": 10.25}}, "charge_with_the_Fermi_level_at_mid_gap": {"HSE06": "+1", "screened hybrid": "+1", "r²SCAN+rVV10": "+1 or -1", "rev-vdW-DF2": "+1 or -1"}, "charges_stable_within_the_gap": {"HSE06": [1, -1], "screened hybrid": [1, -1, -2]}, "charge_transition_levels": [{"transition": "(+2/+1)", "from_the_vacuum_eV": {"HSE06": -7.81, "screened hybrid": -7.81, "r²SCAN+rVV10": -7.69, "r²SCAN+rVV10 with spin–orbit coupling": -7.69}, "above_the_valence_band_eV": {"HSE06": -0.39, "screened hybrid": 0.16, "r²SCAN+rVV10": -0.74, "r²SCAN+rVV10 with spin–orbit coupling": -0.74}, "below_the_conduction_band_eV": {"HSE06": 3.28, "screened hybrid": 3.72, "r²SCAN+rVV10": 2.93, "r²SCAN+rVV10 with spin–orbit coupling": 2.93}, "notes_on_the_results": {"caution": ["In HSE06 and the screened hybrid the perfect sheet's own level for trapped holes is deeper than this one or within 0.2 eV of it, so in this step the defect holds them little better, if at all. At the charge +2, r²SCAN+rVV10 has another shape or spin than HSE06, and rev-vdW-DF2 starts from that."]}}, {"transition": "(+1/0)", "from_the_vacuum_eV": {"HSE06": -5.54, "screened hybrid": -5.64, "r²SCAN+rVV10": -5.6, "rev-vdW-DF2": -5.68, "r²SCAN+rVV10 with spin–orbit coupling": -5.6}, "above_the_valence_band_eV": {"HSE06": 1.89, "screened hybrid": 2.33, "r²SCAN+rVV10": 1.34, "rev-vdW-DF2": 1.2, "r²SCAN+rVV10 with spin–orbit coupling": 1.34}, "below_the_conduction_band_eV": {"HSE06": 1.0, "screened hybrid": 1.55, "r²SCAN+rVV10": 0.85, "rev-vdW-DF2": 0.71, "r²SCAN+rVV10 with spin–orbit coupling": 0.85}, "notes_on_the_results": {"caution": ["In HSE06 the charge 0 is never the lowest (negative U)."]}}, {"transition": "(0/-1)", "from_the_vacuum_eV": {"HSE06": -6.08, "screened hybrid": -6.18, "r²SCAN+rVV10": -6.14, "rev-vdW-DF2": -6.19, "r²SCAN+rVV10 with spin–orbit coupling": -6.14}, "above_the_valence_band_eV": {"HSE06": 1.35, "screened hybrid": 1.79, "r²SCAN+rVV10": 0.81, "rev-vdW-DF2": 0.69, "r²SCAN+rVV10 with spin–orbit coupling": 0.81}, "below_the_conduction_band_eV": {"HSE06": 1.54, "screened hybrid": 2.09, "r²SCAN+rVV10": 1.38, "rev-vdW-DF2": 1.22, "r²SCAN+rVV10 with spin–orbit coupling": 1.38}, "notes_on_the_results": {"caution": ["In HSE06 the charge 0 is never the lowest (negative U)."]}}, {"transition": "(-1/-2)", "from_the_vacuum_eV": {"HSE06": -4.4, "screened hybrid": -4.49, "r²SCAN+rVV10": -4.47, "rev-vdW-DF2": -4.53, "r²SCAN+rVV10 with spin–orbit coupling": -4.47}, "above_the_valence_band_eV": {"HSE06": 3.03, "screened hybrid": 3.48, "r²SCAN+rVV10": 2.48, "rev-vdW-DF2": 2.35, "r²SCAN+rVV10 with spin–orbit coupling": 2.48}, "below_the_conduction_band_eV": {"HSE06": -0.14, "screened hybrid": 0.4, "r²SCAN+rVV10": -0.29, "rev-vdW-DF2": -0.43, "r²SCAN+rVV10 with spin–orbit coupling": -0.29}}, {"transition": "(+1/-1)", "from_the_vacuum_eV": {"HSE06": -5.81, "screened hybrid": -5.91, "r²SCAN+rVV10": -5.87, "rev-vdW-DF2": -5.94, "r²SCAN+rVV10 with spin–orbit coupling": -5.87}, "above_the_valence_band_eV": {"HSE06": 1.62, "screened hybrid": 2.06, "r²SCAN+rVV10": 1.08, "rev-vdW-DF2": 0.94, "r²SCAN+rVV10 with spin–orbit coupling": 1.08}, "below_the_conduction_band_eV": {"HSE06": 1.27, "screened hybrid": 1.82, "r²SCAN+rVV10": 1.12, "rev-vdW-DF2": 0.97, "r²SCAN+rVV10 with spin–orbit coupling": 1.12}}], "agreement_of_the_methods": "HSE06, r²SCAN+rVV10 and rev-vdW-DF2 agree on the sign of the formation energy from the elements, and span 0.68 eV, or 6% of the largest. HSE06, screened hybrid, r²SCAN+rVV10 and rev-vdW-DF2 agree on its charge at mid-gap, though a level lies close to there. From the vacuum, the 3 functionals' (+2/+1) levels span 0.12 eV, or 4% of HSE06's gap. From the vacuum, the 4 functionals' (+1/0) levels span 0.14 eV, or 5% of HSE06's gap. From the vacuum, the 4 functionals' (0/-1) levels span 0.11 eV, or 4% of HSE06's gap. From the vacuum, the 4 functionals' (-1/-2) levels span 0.13 eV, or 4% of HSE06's gap. From the vacuum, the 4 functionals' (+1/-1) levels span 0.13 eV, or 4% of HSE06's gap.", "states": [{"charge": 2, "method": "HSE06", "net_spin_μB": 1, "structure": "One N lies 0.94 Å inwards and 0.72 Å sideways from a site of Zr, with 3 N at 1.29 (×2) and 1.38 Å and 2 Zr at 2.63 Å. From it, that site's other neighbours are 1 N at 2.99 Å and 3 Cl at 3.36 and 3.65 (×2) Å. Around a taken site of Zr, N–N has closed from 2.69 to 2.23 Å and N–N has closed from 2.69 to 2.24 Å. Of the host's atoms, these have drawn apart: N–Zr from 2.13 to 2.74 Å and N–Zr from 2.13 to 2.76 Å.", "largest_moments_μB": ["N 0.64", "N 0.06", "N 0.06"], "Bader_charges_e": ["N +0.08"], "one_electron_levels_in_the_gap_eV": {"HSE06": ["2.81: up, empty, 57% on N, 34% on Zr, 9% on Cl", "1.31: down, empty, 68% on N, 20% on Zr, 12% on Cl", "2.81: down, empty, 58% on N, 34% on Zr, 9% on Cl"], "r²SCAN+rVV10 with spin–orbit coupling": ["0.60: empty", "2.12 (×2): empty"]}, "charge_correction_eV": 3.38, "nearest_atoms": ["N 0.00 0.00 0.33", "N -1.17 0.40 0.70", "N 1.18 0.39 0.70", "N 0.00 -0.69 -0.86", "N -0.01 -2.96 0.78", "Zr 1.84 0.39 -1.51", "Zr -1.85 0.39 -1.50", "Cl 1.80 -1.79 2.95", "Cl -1.81 -1.79 2.95", "Cl 0.00 1.75 3.20", "Zr 1.69 2.50 1.35", "Zr -1.70 2.50 1.35", "N 1.78 2.38 -0.86", "N -1.79 2.38 -0.86", "Zr -0.01 -2.85 -1.34", "Zr 3.56 -0.82 1.31", "Zr -3.58 -0.82 1.32", "N -0.01 3.55 0.80", "Zr 1.83 -3.86 1.33", "Zr -1.85 -3.86 1.33", "N 3.46 -0.66 -0.79", "N -3.47 -0.66 -0.79", "Cl -0.01 1.37 -3.22", "Zr -0.01 3.51 -1.34", "N -1.80 -3.84 -0.86", "N 1.79 -3.84 -0.86", "N 3.64 -2.81 0.82", "N -3.65 -2.81 0.82", "Cl 1.74 -1.74 -3.13", "Cl -1.76 -1.74 -3.13"], "next_states_found": [{"higher_by_eV": {"HSE06": 0.1}, "net_spin_μB": 1, "structure": "One N lies 0.11 Å inwards and 0.87 Å sideways from a site of Zr, with 2 N at 1.16 Å. From it, that site's other neighbours are 2 N at 2.55 and 3.09 Å and 3 Cl at 2.80 and 3.39 (×2) Å. Of the host's atoms, these have drawn apart: N–Zr from 2.13 to 2.65 Å (×2), N–Zr from 2.15 to 2.79 Å and N–Zr from 2.15 to 2.80 Å."}]}, {"charge": 1, "method": "HSE06", "net_spin_μB": 0, "structure": "One N lies 0.94 Å inwards and 0.71 Å sideways from a site of Zr, with 3 N at 1.29 (×2) and 1.38 Å and 2 Zr at 2.63 Å. From it, that site's other neighbours are 1 N at 3.04 Å and 3 Cl at 3.37 and 3.71 (×2) Å. Around a taken site of Zr, N–N has closed from 2.69 to 2.24 Å (×2). Of the host's atoms, these have drawn apart: N–Zr from 2.13 to 2.75 Å and N–Zr from 2.13 to 2.76 Å.", "Bader_charges_e": ["N +0.08"], "one_electron_levels_in_the_gap_eV": {"HSE06": ["2.86: empty, 56% on N, 36% on Zr, 9% on Cl"], "r²SCAN+rVV10 with spin–orbit coupling": ["1.97 (×2): empty"]}, "charge_correction_eV": 0.84, "nearest_atoms": ["N 0.00 0.00 0.34", "N 0.25 -1.21 0.71", "N -0.93 0.82 0.71", "N 0.59 0.34 -0.85", "N 2.61 1.51 0.76", "Zr 0.59 -1.78 -1.50", "Zr -1.25 1.40 -1.50", "Cl 0.59 2.52 3.00", "Cl 2.48 -0.74 3.00", "Cl -1.53 -0.88 3.21", "Zr -1.32 -2.72 1.35", "Zr -3.02 0.22 1.35", "N -1.18 -2.74 -0.85", "N -2.96 0.35 -0.85", "Zr 2.50 1.45 -1.24", "Zr 2.49 -2.68 1.33", "Zr -1.08 3.50 1.33", "N -3.08 -1.78 0.81", "Zr 4.20 0.37 1.30", "Zr 2.42 3.46 1.30", "N 2.28 -2.69 -0.79", "N -1.19 3.32 -0.79", "Cl -1.20 -0.69 -3.21", "Zr -3.04 -1.75 -1.33", "N 0.58 4.57 0.81", "N 4.24 -1.78 0.81", "Cl 2.37 -0.66 -3.12", "Cl 0.61 2.38 -3.12", "N 2.39 3.55 -0.89", "N 4.26 0.30 -0.89"], "next_states_found": [{"higher_by_eV": {"HSE06": 0.2}, "net_spin_μB": 0, "structure": "One N lies 0.09 Å inwards and 0.85 Å sideways from a site of Zr, with 2 N at 1.16 Å. From it, that site's other neighbours are 2 N at 2.56 and 3.12 Å and 3 Cl at 2.80 and 3.44 (×2) Å. Of the host's atoms, these have drawn apart: N–Zr from 2.13 to 2.64 Å, N–Zr from 2.13 to 2.65 Å, N–Zr from 2.15 to 2.82 Å and N–Zr from 2.15 to 2.83 Å."}]}, {"charge": 0, "method": "HSE06", "net_spin_μB": 1, "structure": "One N lies 0.82 Å inwards and 0.54 Å sideways from a site of Zr, with 3 N at 1.38 (×2) and 1.40 Å and 2 Zr at 2.67 Å. From it, that site's other neighbours are 1 N at 2.89 Å and 3 Cl at 3.32 and 3.61 (×2) Å. Around a taken site of Zr, N–N has closed from 2.69 to 2.27 Å (×2). Of the host's atoms, these have drawn apart: N–Zr from 2.13 to 2.58 Å (×2).", "largest_moments_μB": ["N 0.38", "N 0.13", "N 0.13", "N 0.06"], "Bader_charges_e": ["N +0.07"], "one_electron_levels_in_the_gap_eV": {"HSE06": ["1.20: up, filled, 77% on N, 17% on Zr, 6% on Cl"], "r²SCAN+rVV10 with spin–orbit coupling": ["1.13: filled", "2.12: empty"]}, "nearest_atoms": ["N 0.00 0.00 0.45", "N 0.16 -1.34 0.72", "N -1.08 0.81 0.72", "N 0.47 0.27 -0.84", "N 2.49 1.44 0.77", "Zr 0.42 -1.83 -1.46", "Zr -1.37 1.28 -1.46", "Cl 0.49 2.46 3.04", "Cl 2.38 -0.80 3.04", "Cl -1.65 -0.95 3.17", "Zr 2.36 1.37 -1.25", "Zr -1.42 -2.77 1.30", "Zr -3.11 0.15 1.30", "N -1.36 -2.84 -0.89", "N -3.14 0.25 -0.89", "Zr -1.21 3.32 1.30", "Zr 2.27 -2.70 1.30", "Zr 4.06 0.30 1.30", "Zr 2.29 3.37 1.30", "N -1.33 3.24 -0.81", "N 2.14 -2.77 -0.81", "N -3.22 -1.86 0.78", "Cl -1.35 -0.78 -3.22", "Zr -3.19 -1.84 -1.36", "N 0.43 4.45 0.82", "N 4.07 -1.85 0.82"], "next_states_found": [{"higher_by_eV": {"HSE06": 0.12}, "net_spin_μB": 1, "structure": "One N lies 0.86 Å inwards and 0.64 Å sideways from a site of Zr, with 2 N at 1.21 and 1.29 Å and 1 Zr at 2.63 Å. From it, that site's other neighbours are 2 N at 2.69 Å and 3 Cl at 3.34 (×2) and 3.90 Å. Around a taken site of Zr, N–N has closed from 2.69 to 2.25 Å."}, {"higher_by_eV": {"HSE06": 0.54}, "net_spin_μB": 1, "structure": "One N lies 0.31 Å outwards and 0.39 Å sideways from a site of Zr, with 1 N at 1.09 Å. From it, that site's other neighbours are 3 N at 2.55, 2.64 and 2.70 Å and 3 Cl at 2.80, 3.01 and 3.05 Å. Of the host's atoms, these have drawn apart: N–N from 2.69 to 3.21 Å, N–Zr from 2.13 to 2.83 Å and N–Zr from 2.15 to 3.14 Å."}]}, {"charge": -1, "method": "HSE06", "net_spin_μB": 0, "structure": "One N lies 0.91 Å inwards and 1.06 Å sideways from a site of Zr, with 2 N at 1.28 and 1.32 Å and 3 Zr at 2.42, 2.68 and 2.90 Å. From it, that site's other neighbours are 2 N at 2.65 and 3.27 Å and 3 Cl at 3.07, 3.70 and 4.20 Å. Around a taken site of Zr, N–N has closed from 2.69 to 2.23 Å.", "Bader_charges_e": ["N -0.10"], "one_electron_levels_in_the_gap_eV": {"HSE06": ["0.09: filled, 76% on N, 13% on Cl, 11% on Zr", "2.75: empty, 56% on N, 37% on Zr, 7% on Cl"], "r²SCAN+rVV10 with spin–orbit coupling": ["0.11 (×2): filled", "1.89 (×2): empty"]}, "charge_correction_eV": 0.88, "nearest_atoms": ["N -0.53 -0.03 0.39", "N -1.10 1.05 0.76", "N 0.31 0.02 -0.62", "N 2.47 1.18 0.84", "Zr -1.38 1.18 -1.53", "N 0.57 -2.40 0.80", "Zr -3.04 -0.05 1.32", "N -3.02 0.10 -0.87", "Cl 0.48 2.31 3.07", "Cl 2.49 -1.14 3.09", "Zr 0.54 -2.20 -1.20", "Cl -1.46 -1.11 3.11", "Zr 2.35 1.11 -1.15", "Zr -1.25 -3.07 1.32", "N -3.15 -2.05 0.81", "Zr -1.20 3.20 1.28", "N -1.35 -3.11 -0.88", "N -1.31 3.16 -0.90", "Zr 4.09 0.01 1.35", "Zr 2.31 3.13 1.34", "Zr 2.36 -3.12 1.35", "Zr -3.09 -2.05 -1.31", "Cl -1.24 -0.98 -3.12", "Cl -3.00 2.08 3.04", "N 4.14 0.01 -0.85", "Cl 0.53 2.07 -3.12", "N 2.29 3.21 -0.86", "N 4.20 -2.08 0.84", "N 0.49 4.26 0.80"], "next_states_found": [{"higher_by_eV": {"HSE06": 0.09}, "net_spin_μB": 0, "structure": "One N lies 0.45 Å outwards and 0.40 Å sideways from a site of Zr, with 1 N at 1.09 Å. From it, that site's other neighbours are 3 N at 2.65 (×2) and 2.83 Å and 3 Cl at 2.84, 2.86 and 3.09 Å. Of the host's atoms, these have drawn apart: N–Zr from 2.13 to 2.60 Å, N–Zr from 2.13 to 2.62 Å and N–Zr from 2.15 to 3.07 Å."}, {"higher_by_eV": {"HSE06": 0.16}, "net_spin_μB": 0, "structure": "One N lies 0.71 Å inwards and 0.61 Å sideways from a site of Zr, with 2 N at 1.29 and 1.34 Å and 1 Zr at 2.69 Å. From it, that site's other neighbours are 2 N at 2.70 Å and 3 Cl at 3.21 (×2) and 3.83 Å. Around a taken site of Zr, N–N has closed from 2.69 to 2.17 Å."}]}, {"charge": -2, "method": "HSE06", "net_spin_μB": 1, "structure": "One N lies 0.91 Å inwards and 1.10 Å sideways from a site of Zr, with 2 N at 1.33 and 1.39 Å and 3 Zr at 2.34, 2.59 and 2.86 Å. From it, that site's other neighbours are 2 N at 2.65 and 3.33 Å and 3 Cl at 3.07, 3.78 and 4.27 Å. Around a taken site of Zr, N–N has closed from 2.69 to 2.30 Å.", "largest_moments_μB": ["N 0.33", "N 0.14", "N 0.12", "Zr 0.08", "Zr 0.06"], "Bader_charges_e": ["N -0.25"], "one_electron_levels_in_the_gap_eV": {"HSE06": ["0.12: up, filled, 75% on N, 14% on Cl, 11% on Zr", "1.51: up, filled, 73% on N, 21% on Zr, 6% on Cl", "0.18: down, filled, 77% on N, 12% on Zr, 11% on Cl", "2.88: down, empty, 48% on Zr, 44% on N, 7% on Cl"], "r²SCAN+rVV10 with spin–orbit coupling": ["0.01: filled", "0.04: filled", "0.13: filled", "0.20: filled", "1.38: filled", "2.11: empty"]}, "charge_correction_eV": 3.53, "nearest_atoms": ["N -0.55 -0.03 0.39", "N -1.12 1.12 0.74", "N 0.35 0.05 -0.67", "N 2.51 1.19 0.88", "Zr -1.34 1.15 -1.48", "N 0.59 -2.39 0.81", "Zr -2.98 -0.02 1.26", "N -3.06 0.06 -0.92", "Zr 0.55 -2.15 -1.19", "Cl -1.45 -1.11 3.12", "Cl 2.53 -1.14 3.13", "Cl 0.52 2.36 3.11", "Zr 2.34 1.10 -1.11", "Zr -1.24 -3.05 1.32", "N -3.13 -2.05 0.80", "Zr -1.19 3.17 1.27", "N -1.32 -3.10 -0.88", "N -1.27 3.20 -0.93", "Zr 4.11 0.02 1.37", "Zr 2.32 3.14 1.36", "Zr 2.38 -3.11 1.35", "Zr -3.08 -2.05 -1.32", "Cl -1.26 -1.00 -3.13", "N 4.15 0.01 -0.82", "Cl -3.00 2.08 3.04", "N 2.31 3.20 -0.85", "Cl 0.54 2.09 -3.11", "N 4.22 -2.08 0.86", "N 0.52 4.27 0.81"], "next_states_found": [{"higher_by_eV": {"HSE06": 0.28}, "net_spin_μB": 1, "structure": "One N lies 0.15 Å inwards and 1.25 Å sideways from a site of Zr, with 1 N at 1.15 Å and 1 Zr at 2.40 Å. From it, that site's other neighbours are 3 N at 2.54, 2.72 and 3.40 Å and 3 Cl at 2.72, 3.41 and 3.93 Å. Of the host's atoms, these have drawn apart: N–Zr from 2.15 to 2.87 Å."}]}], "lowest_neutral_shapes_of_the_search": [{"method": "r²SCAN+rVV10, roughly, in the small cell", "above_the_lowest_eV": 0.0, "net_spin_μB": 1, "structure": "One N lies 0.86 Å inwards and 0.61 Å sideways from a site of Zr, with 2 N at 1.22 and 1.32 Å and 1 Zr at 2.65 Å. From it, that site's other neighbours are 2 N at 2.63 Å and 3 Cl at 3.33 (×2) and 3.89 Å. Around a taken site of Zr, N–N has closed from 2.70 to 2.26 Å."}, {"method": "r²SCAN+rVV10, roughly, in the small cell", "above_the_lowest_eV": 0.04, "net_spin_μB": 1, "structure": "One N lies 0.81 Å inwards and 0.52 Å sideways from a site of Zr, with 3 N at 1.39 (×2) and 1.42 Å and 2 Zr at 2.69 Å. From it, that site's other neighbours are 1 N at 2.85 Å and 3 Cl at 3.31 and 3.59 (×2) Å. Around a taken site of Zr, N–N has closed from 2.70 to 2.28 Å (×2)."}, {"method": "r²SCAN+rVV10, roughly, in the small cell", "above_the_lowest_eV": 0.16, "net_spin_μB": 1, "structure": "One N lies 0.09 Å inwards and 0.58 Å sideways from a site of Zr, with 2 N at 1.25 Å. From it, that site's other neighbours are 2 N at 2.54 and 2.86 Å and 3 Cl at 2.91, 3.25 and 3.28 Å. Of the host's atoms, these have drawn apart: N–Zr from 2.13 to 2.58 Å, N–Zr from 2.17 to 2.64 Å and N–Zr from 2.17 to 2.71 Å."}, {"method": "r²SCAN+rVV10, roughly, in the small cell", "above_the_lowest_eV": 0.23, "net_spin_μB": 1, "structure": "One N lies 0.20 Å outwards and 0.43 Å sideways from a site of Zr, with 1 N at 1.11 Å. From it, that site's other neighbours are 3 N at 2.55 (×2) and 2.62 Å and 3 Cl at 2.88 (×2) and 3.13 Å. Of the host's atoms, these have drawn apart: N–Zr from 2.17 to 2.95 Å."}], "run_times": ["r²SCAN+rVV10 single point in our DFT code (72 atoms): 18 s on 4 vCPUs (AMD EPYC).", "r²SCAN+rVV10 rough relaxations of the search, up to eight in turn, in our DFT code, 16 runs (72 atoms): 65 to 2,836 s each on 4 vCPUs (AMD EPYC, Intel Xeon).", "relaxations with a learned potential, and not DFT (72 atoms): 17 s on one shared H100.", "relaxations with the learned potential PET-MAD, and not DFT (72 atoms): 266 s on 16 vCPUs (AMD EPYC).", "r²SCAN+rVV10 single point in our DFT code, 7 runs (162 atoms): 46 to 232 s each on 16 vCPUs (AMD EPYC, Intel Xeon).", "r²SCAN+rVV10 relaxation in our DFT code, 15 runs (162 atoms): 68 to 983 s each on 16 vCPUs (AMD EPYC, Intel Xeon).", "HSE06 single point in our DFT code (162 atoms): 19 s on one H200.", "HSE06 relaxation in our DFT code, 2 runs (162 atoms): 645 to 916 s each on 16 vCPUs (AMD EPYC, Intel Xeon).", "HSE06 relaxation in our DFT code, 10 runs (162 atoms): 14 to 51 s each on one H200.", "HSE06 relaxation in our DFT code, 5 runs (162 atoms): 24 to 70 s each on one H100.", "HSE06 search for a lower electronic state in our DFT code, 4 runs (162 atoms): 49 to 64 s each on one H100.", "r²SCAN+rVV10 search for a lower electronic state in our DFT code, 9 runs (162 atoms): 256 to 744 s each on 16 vCPUs (AMD EPYC, Intel Xeon).", "screened hybrid single point in our DFT code (162 atoms): 34 s on one H200.", "screened hybrid single point with a search for a lower electronic state in our DFT code, 2 runs (162 atoms): 80 to 144 s each on one H100.", "rev-vdW-DF2 single point in our DFT code (162 atoms): 36 s on 16 vCPUs (AMD EPYC).", "rev-vdW-DF2 relaxation with a search for a lower electronic state in our DFT code, 5 runs (162 atoms): 117 to 578 s each on 16 vCPUs (AMD EPYC, Intel Xeon).", "r²SCAN+rVV10 spin–orbit single point in our DFT code (162 atoms): 17 s on one H200.", "r²SCAN+rVV10 spin–orbit single point with a search for a lower electronic state in our DFT code, 3 runs (162 atoms): 27 to 42 s each on one H100.", "HSE06 search for a lower electronic state in our DFT code, 3 runs (162 atoms): 38 to 50 s each on one H200.", "screened hybrid single point with a search for a lower electronic state in our DFT code, 2 runs (162 atoms): 48 to 103 s each on one H200.", "r²SCAN+rVV10 spin–orbit single point with a search for a lower electronic state in our DFT code, 2 runs (162 atoms): 20 to 40 s each on one H200.", "screened hybrid single point with a search for a lower electronic state in our DFT code (162 atoms): 4,955 s on 32 vCPUs (Intel Xeon)."]}